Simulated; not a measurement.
{"formula": "V12IrSn3", "space_group": "Pmmm", "property": "Bader charges", "method": {"name": "r²SCAN, with Bader's analysis of the density", "program": "our DFT code", "known_error": "In our tests on over 100 crystals, our DFT code's and VASP's mean charges of an element differed by 0.01 e in the median, and by about 0.3 e at most, in perchlorates, where our DFT code's match a calculation with all the electrons."}, "notes": ["Sites are numbered by element in the order of the structure's list, and are given only where an element's atoms differ by 0.05 e or more.", "A Bader charge is not an oxidation state: in a salt it's usually smaller, and in an alloy it also counts how the atoms share the space.", "Our own script averages the atoms' charges, and gives any maximum of the density on a bond between two like atoms of a non-metal or metalloid to those atoms.", "Electrons between the atoms, as in an electride, count as an atom's unless the density has a maximum there.", "The values leave out spin–orbit coupling.", "The remaining notes are on the crystal's structure and ground state.", "r²SCAN can give a metal moments that are too large, or that the real one lacks, and can choose the wrong order."], "caution": "The crystal's structure or ground state is in some doubt; see the notes after the results.", "values": {"mean_charges_e": {"V": 0.51, "Ir": -2.38, "Sn": -1.24}, "charges_of_unlike_sites_e": {"V1": 0.58, "V2": 0.43, "V3": 0.59, "V4": 0.43, "V5": 0.5}, "mean_basin_volumes_Å3": {"V": 12.3, "Ir": 23.3, "Sn": 22.1}}, "structure": {"cell": {"a": 4.912, "b": 4.908, "c": 9.835}, "sites": [["V", "2m", 0, 0.2605, 0], ["V", "2n", 0, 0.248, 0.5], ["V", "2s", 0.5, 0, 0.1146], ["V", "2s", 0.5, 0, 0.3692], ["V", "4x", 0.2566, 0.5, 0.2395], ["Ir", "1f", 0.5, 0.5, 0], ["Sn", "1h", 0.5, 0.5, 0.5], ["Sn", "2q", 0, 0, 0.2487]], "relaxed_in": "r²SCAN", "starting_structure": "a calculated one from the Alexandria database"}, "ground_state": {"method": "r²SCAN", "program": "our DFT code", "energy_above_hull_meV_per_atom": 40, "magnetic_order": "antiferromagnetic"}, "notes_on_the_results": {"notes": ["The remaining notes are on the crystal's structure and ground state.", "In its magnetic order, a distortion shifts atoms by up to 0.01 Å, which is averaged out in the structure that is given."]}, "run_times": {"this_property": ["Our DFT code, r²SCAN single point with Bader charges (32 atoms, 192 k-points, spin-polarised): 4.5 min on 16 vCPUs (AMD EPYC)."]}}